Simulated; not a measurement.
{"subject": "A step of wet etching: the Ge–O bond of GeH(GeH₃)₂–OH, attacked in water by HF, with 3 further water molecules", "context": "The cluster is a free molecule that stands for one site of germanium, with no lattice to hold it. The etchant is met in dilute HF. Clusters and etchants are crossed systematically, so this needn't be a workable etch, and one step's rate isn't a film's etch rate.", "cluster_smiles": "[GeH3][GeH:1]([GeH3])[OH:2]", "etchant_smiles": "[FH:3]", "numbered_atoms": "1 is the centre, 2 leaves it, and 3 or an atom like it attacks. Protons on N, O, S and halogens are free to move, so the names are of the starting forms.", "total_charge": 0, "method": {"search": "A learned potential (OrbMol-v2), with a correction for the solvent that we fitted to DFT, searched at random for the complexes, intermediates and saddles, with protons passing directly or by way of the other molecules. It kept only paths on which the named etchant breaks the named bond, though a water may bind the centre too, and which leave the cluster's other bonds whole. So an attack by another of the molecules, on another bond or on a capping group may be faster. Most of that search ran on a quicker network that we taught to copy the potential, which then refined the lowest. All structures are closed shells, so no path by way of radicals, or of the solid's own electrons and holes, was searched.", "structures_and_vibrations": "B3LYP-D4 in PySCF, in a C-PCM continuum of water with SMD's radii (but at least 2 Å for metals), then converged the lowest candidates, followed each saddle downhill to both its ends by relaxations in short steps, and gave the vibrations, by differences of its forces. Its basis is def2-SVP on H to F, and def2-TZVP on heavier atoms without the main groups' f functions, with diffuse functions on N, chalcogens and halogens. Every structure, vibration and energy here is from DFT or beyond. ", "energies": "Final energies are single points by PySCF, in the def2-TZVPD basis with density fitting, in SMD's continuum of water at 25 °C, with SMD18's radii for Br and I and at least 2 Å for each metal. Elements past Kr have def2's scalar-relativistic core potentials, and there is no other relativity, no spin–orbit coupling and no counterpoise correction. The second continuum is C-PCM, with 1.2 times the van der Waals radii (1.32 Å for H, and at least 2.4 Å for metals) and no surface tensions. The values in a vacuum are on the same structures. There most ions with two or more negative charges don't bind their last electrons, which only the basis holds in. CCSD(T) is a composite estimate of its basis limit in a vacuum, with ωB97M-V's solvation energy added: Hartree–Fock in quadruple zeta, MP2's correlation extrapolated from triple and quadruple zeta (both by PySCF), and Psi4's DLPNO-CCSD(T) less its local MP2 in triple zeta, with its normal cut-offs, but for a tight one on pairs and looser ones on triples. The bases are jun-cc-pV(n+d)Z for H, B to F and Al to Cl, cc-pwCVnZ for the d block, and aug-cc-pwCVnZ less its highest diffuse shell for the heavier p block, with core potentials from Cu on. The d block's outer cores and the heavier p block's d shells are correlated, and other cores are frozen. On 14 small reactions of ours, the local approximation was 0.014 eV (0.6% of their mean size) from canonical CCSD(T) on average, and at most 0.04 eV (3%), and bound every complex a little too weakly.", "charges_and_bond_orders": "Charges, Wiberg's bond orders (both in intrinsic atomic orbitals) and frontier levels are ωB97M-V's in SMD. Atoms are numbered by their lines in that point's own structure, and angles are in degrees.", "free_energies": "A free energy adds to each method's energy the zero-point and thermal terms of a rigid rotor and harmonic oscillator, with Grimme's free-rotor entropy for soft modes, at 1 mol/L. Each state is the lowest arrangement that was found for it, with no symmetry number or entropy of conformers, so values are for one bond. Changes of conformer and of hydrogen bonds, the moves of protons away from an intermediate's centre or within the reactants' and products' complexes, and a metal's uptake of water are all taken to be fast.", "barriers_and_rates": "The barrier is the largest rise in free energy along the path, from the separate reactants, their complex, or any intermediate that is reached before that rise's top. B3LYP-D4, with estimated thermal terms, judges which minima off the path are so reached. But where such a minimum seemed deep enough to raise the barrier, and its way in lay within about 30 kJ/mol of that top, ωB97M-V at 25 °C settles it for all methods. Every method's barrier is along the path that is lowest by ωB97M-V, which needn't be its own lowest. Rates are Eyring's, with no tunnelling or recrossing. The continuum is that of pure water at 25 °C at every temperature, which is a rough stand-in for a hot or concentrated bath, and its own entropy is counted in the energy. Bringing molecules together costs a gas's entropy here, so a barrier from the separate reactants probably grows too fast with temperature, by roughly 15 kJ/mol in 100 K, and these rates give no reliable activation energy."}, "known_errors": "These calculations missed their check against measurements, in every method. On 31 measured rates of molecules in water, ωB97M-V's barriers are 13 kJ/mol (17%) off on average, which is over a hundredfold in rate. It orders 49 of 53 clearly different pairs of molecules' rates rightly, but its differences are about as far off as the measured ones are large. Against 19 etch rates of Si, Ge and their compounds, each taken as one site's barrier, it's 27 kJ/mol (30%) off, and orders only 16 of 21 clear pairs rightly, so it doesn't predict selectivities. Its 22 activation energies are 30 kJ/mol (51%) too low on average. No molecule tested an oxidation, fluoride's attack on Si, or any bond of Si or Ge but Si–O, and nothing tested HfO₂, ZrO₂, a low-k film or any III–V compound but AlN. In our own tests, three new searches in place of the one, with an earlier and less thorough way of following them up, moved 102 barriers by 4 kJ/mol (6%) on average, 13 of them by over 10, and by at most 26. Converging and vibrating the structures again in a triple-zeta basis on every atom moved 21 smaller cases' barriers by 1.2 kJ/mol (1.4%) on average, and by at most 4. The forces leave out the grid's response. Adding it, on a finer grid, moved 34 structures' free energies by 0.3 kJ/mol on average (0.4% of a typical barrier), and by at most 3.", "separate_reactants": {"about": "The zero of every level is the cluster alone at 1 mol/L, and the etchant together with its waters at 1 mol/L, each in the continuum.", "cluster": {"centre": "Ge2", "centre's_charge": 0.59, "centre's_neighbours": [{"atoms": "Ge2–O1", "group": "OH, which leaves", "length_ang": 1.845, "bond_order": 0.73, "charge": -0.89, "hydrogen_bonds_accepted": 0}, {"atoms": "Ge2–Ge3", "group": "GeH₃", "length_ang": 2.444, "bond_order": 0.96, "charge": 0.25, "angle_from_the_leaving_atom": 108}, {"atoms": "Ge2–Ge4", "group": "GeH₃", "length_ang": 2.443, "bond_order": 0.96, "charge": 0.25, "angle_from_the_leaving_atom": 108}, {"atoms": "Ge2–H6", "group": "H", "length_ang": 1.544, "bond_order": 0.95, "charge": -0.09, "angle_from_the_leaving_atom": 101}], "highest_filled_eV": -9.004, "lowest_empty_eV": 1.026}, "etchant_with_its_waters": {"molecules": "HF + 3 H₂O", "highest_filled_eV": -11.694}}, "mechanism": "associative: the centre takes a new group, and the bond breaks afterwards", "lowest_path_found": [{"point": "the reactants' complex", "molecules": "Ge₃H₈O + HF + 3 H₂O", "free_energy_at_25_C_kJ_per_mol": {"ωB97M-V": 15.5, "PBE0-D3(BJ)": 12.1, "r²SCAN-D4": 12.4, "LC-ωPBE-D3(BJ)": 13.1, "ωB97M-V in C-PCM": 27.1}, "energy_without_thermal_terms_by_ωB97M-V_kJ_per_mol": -39.9, "centre": "Ge2", "centre's_charge": 0.56, "centre's_neighbours": [{"atoms": "Ge2–O4", "group": "OH, which leaves", "length_ang": 1.87, "bond_order": 0.68, "charge": -0.78, "hydrogen_bonds_accepted": 1}, {"atoms": "Ge2–Ge1", "group": "GeH₃", "length_ang": 2.443, "bond_order": 0.97, "charge": 0.26, "angle_from_the_leaving_atom": 109}, {"atoms": "Ge2–Ge3", "group": "GeH₃", "length_ang": 2.441, "bond_order": 0.97, "charge": 0.27, "angle_from_the_leaving_atom": 107}, {"atoms": "Ge2–H12", "group": "H", "length_ang": 1.544, "bond_order": 0.94, "charge": -0.08, "angle_from_the_leaving_atom": 102}]}, {"point": "saddle 1", "what": "Between the two ends of its descents, Ge2–F5 forms, H19 moves from O6 to O7, H20 moves from O7 to O4, H22 moves from O8 to O6 and H23 moves from F5 to O8.", "unstable_mode_per_cm": "458i", "that_mode_mostly_changes": ["O7–H19", "O6–H19"], "free_energy_at_25_C_kJ_per_mol": {"ωB97M-V": 65.6, "PBE0-D3(BJ)": 64.8, "r²SCAN-D4": 54.7, "LC-ωPBE-D3(BJ)": 64.0, "ωB97M-V in C-PCM": 71.0}, "energy_without_thermal_terms_by_ωB97M-V_kJ_per_mol": 12.3, "centre": "Ge2", "centre's_charge": 0.58, "centre's_neighbours": [{"atoms": "Ge2–O4", "group": "OH, which leaves", "length_ang": 1.965, "bond_order": 0.53, "charge": -0.87, "hydrogen_bonds_accepted": 1}, {"atoms": "Ge2–Ge1", "group": "GeH₃", "length_ang": 2.437, "bond_order": 0.96, "charge": 0.25, "angle_from_the_leaving_atom": 98}, {"atoms": "Ge2–Ge3", "group": "GeH₃", "length_ang": 2.433, "bond_order": 0.97, "charge": 0.27, "angle_from_the_leaving_atom": 102}, {"atoms": "Ge2–F5", "group": "F", "length_ang": 2.236, "bond_order": 0.22, "charge": -0.71, "hydrogen_bonds_accepted": 1, "angle_from_the_leaving_atom": 170}, {"atoms": "Ge2–H12", "group": "H", "length_ang": 1.535, "bond_order": 0.93, "charge": -0.1, "angle_from_the_leaving_atom": 90}], "other_changing_bonds": [{"atoms": "O4–H20", "length_ang": 1.526, "bond_order": 0.2}, {"atoms": "O6–H19", "length_ang": 1.153, "bond_order": 0.47}, {"atoms": "O6–H22", "length_ang": 1.031, "bond_order": 0.65}, {"atoms": "O7–H19", "length_ang": 1.276, "bond_order": 0.36}, {"atoms": "O7–H20", "length_ang": 1.034, "bond_order": 0.64}, {"atoms": "O8–H22", "length_ang": 1.544, "bond_order": 0.19}]}, {"point": "intermediate 1", "what": "an adduct", "molecules": "Ge₃H₉OF + 3 H₂O", "free_energy_at_25_C_kJ_per_mol": {"ωB97M-V": 5.9, "PBE0-D3(BJ)": 16.0, "r²SCAN-D4": 12.5, "LC-ωPBE-D3(BJ)": 11.3, "ωB97M-V in C-PCM": 4.2}, "energy_without_thermal_terms_by_ωB97M-V_kJ_per_mol": -49.0, "centre": "Ge2", "centre's_charge": 0.58, "centre's_neighbours": [{"atoms": "Ge2–O4", "group": "OH₂, which leaves", "length_ang": 2.515, "bond_order": 0.17, "charge": -0.76, "hydrogen_bonds_accepted": 0}, {"atoms": "Ge2–Ge1", "group": "GeH₃", "length_ang": 2.438, "bond_order": 0.97, "charge": 0.27, "angle_from_the_leaving_atom": 85}, {"atoms": "Ge2–Ge3", "group": "GeH₃", "length_ang": 2.436, "bond_order": 0.97, "charge": 0.29, "angle_from_the_leaving_atom": 84}, {"atoms": "Ge2–F5", "group": "F", "length_ang": 1.903, "bond_order": 0.47, "charge": -0.62, "hydrogen_bonds_accepted": 1, "angle_from_the_leaving_atom": 172}, {"atoms": "Ge2–H12", "group": "H", "length_ang": 1.536, "bond_order": 0.94, "charge": -0.08, "angle_from_the_leaving_atom": 77}]}, {"point": "held point 1", "what": "No lower saddle was found for this part, in which Ge2–O4 breaks. In its place this is the structure relaxed with Ge2–O4 held apart, from which DFT falls to the bonded side when it's let go.", "force_left_on_that_bond_eV_per_ang": 0.05, "free_energy_at_25_C_kJ_per_mol": {"ωB97M-V": 9.3, "PBE0-D3(BJ)": 16.8, "r²SCAN-D4": 16.5, "LC-ωPBE-D3(BJ)": 12.5, "ωB97M-V in C-PCM": 19.7}, "energy_without_thermal_terms_by_ωB97M-V_kJ_per_mol": -40.7, "note": "By ωB97M-V, with the thermal terms, it lies under a neighbouring minimum, and so is no barrier from that side.", "centre": "Ge2", "centre's_charge": 0.6, "centre's_neighbours": [{"atoms": "Ge2–O4", "group": "OH₂, which leaves", "length_ang": 3.458, "bond_order": 0, "charge": -0.84, "hydrogen_bonds_accepted": 0}, {"atoms": "Ge2–Ge1", "group": "GeH₃", "length_ang": 2.444, "bond_order": 0.97, "charge": 0.27, "angle_from_the_leaving_atom": 79}, {"atoms": "Ge2–Ge3", "group": "GeH₃", "length_ang": 2.442, "bond_order": 0.97, "charge": 0.29, "angle_from_the_leaving_atom": 88}, {"atoms": "Ge2–F5", "group": "F", "length_ang": 1.85, "bond_order": 0.55, "charge": -0.59, "hydrogen_bonds_accepted": 1, "angle_from_the_leaving_atom": 165}, {"atoms": "Ge2–H12", "group": "H", "length_ang": 1.54, "bond_order": 0.94, "charge": -0.08, "angle_from_the_leaving_atom": 67}]}, {"point": "the products' complex", "molecules": "Ge₃H₇F + 4 H₂O", "free_energy_at_25_C_kJ_per_mol": {"ωB97M-V": 10.0, "PBE0-D3(BJ)": 17.3, "r²SCAN-D4": 16.0, "LC-ωPBE-D3(BJ)": 14.9, "ωB97M-V in C-PCM": 11.1}, "energy_without_thermal_terms_by_ωB97M-V_kJ_per_mol": -49.4, "centre": "Ge2", "centre's_charge": 0.61, "centre's_neighbours": [{"atoms": "Ge2–O4", "group": "OH₂, which leaves", "length_ang": 2.675, "bond_order": 0.12, "charge": -0.73, "hydrogen_bonds_accepted": 1}, {"atoms": "Ge2–Ge1", "group": "GeH₃", "length_ang": 2.441, "bond_order": 0.97, "charge": 0.27}, {"atoms": "Ge2–Ge3", "group": "GeH₃", "length_ang": 2.44, "bond_order": 0.97, "charge": 0.27}, {"atoms": "Ge2–F5", "group": "F", "length_ang": 1.861, "bond_order": 0.52, "charge": -0.65, "hydrogen_bonds_accepted": 0}, {"atoms": "Ge2–H12", "group": "H", "length_ang": 1.54, "bond_order": 0.94, "charge": -0.09}]}], "barrier": {"at_25_C_kJ_per_mol": {"ωB97M-V": 65.6, "PBE0-D3(BJ)": 64.8, "r²SCAN-D4": 54.7, "LC-ωPBE-D3(BJ)": 64.0, "ωB97M-V in C-PCM": 71.0}, "range_over_the_methods_kJ_per_mol": 16.3, "that_range_as_percent_of_ωB97M-V's_barrier": 25, "by_ωB97M-V_it_runs": "from the separate reactants to saddle 1", "its_parts_by_ωB97M-V_kJ_per_mol": {"energy_in_a_vacuum": 32.5, "the_continuum": -20.2, "zero_point_energy": -0.5, "thermal_enthalpy": -1.4, "minus_T_times_entropy": 55.1}, "the_same_rise_by_the_structures'_B3LYP-D4_kJ_per_mol": 64.1}, "rates": [{"celsius": 25, "barrier_by_ωB97M-V_kJ_per_mol": 65.6, "log10_of_the_rate_per_second_with_1_mol_per_L_of_etchant": {"ωB97M-V": 1.3, "PBE0-D3(BJ)": 1.4, "r²SCAN-D4": 3.2, "LC-ωPBE-D3(BJ)": 1.6, "ωB97M-V in C-PCM": 0.4}, "log10_of_the_dilute_rate_constant_from_the_separate_reactants_by_ωB97M-V_L_per_mol_s": 1.3}, {"celsius": 80, "barrier_by_ωB97M-V_kJ_per_mol": 76.4, "log10_of_the_rate_per_second_with_1_mol_per_L_of_etchant": {"ωB97M-V": 1.6, "PBE0-D3(BJ)": 1.7, "r²SCAN-D4": 3.2, "LC-ωPBE-D3(BJ)": 1.8, "ωB97M-V in C-PCM": 0.8}}], "another_path": {"mechanism": "direct: no adduct of the new group was found to lie on the path", "points": ["the reactants' complex", {"point": "saddle 2", "what": "Between the two ends of its descents, Ge2–F5 forms, Ge2–O4 breaks, H17 moves from F5 to O8, H19 moves from O6 to O4, H20 moves from O7 to O6 and H23 moves from O8 to O7.", "unstable_mode_per_cm": "457i", "that_mode_mostly_changes": ["O6–H20", "O7–H20"], "free_energy_at_25_C_kJ_per_mol": {"ωB97M-V": 67.6, "PBE0-D3(BJ)": 67.8, "r²SCAN-D4": 57.3, "LC-ωPBE-D3(BJ)": 66.3, "ωB97M-V in C-PCM": 73.9}, "energy_without_thermal_terms_by_ωB97M-V_kJ_per_mol": 13.5, "centre": "Ge2", "centre's_charge": 0.57, "centre's_neighbours": [{"atoms": "Ge2–O4", "group": "OH, which leaves", "length_ang": 1.975, "bond_order": 0.52, "charge": -0.88, "hydrogen_bonds_accepted": 1}, {"atoms": "Ge2–Ge1", "group": "GeH₃", "length_ang": 2.432, "bond_order": 0.97, "charge": 0.27, "angle_from_the_leaving_atom": 101}, {"atoms": "Ge2–Ge3", "group": "GeH₃", "length_ang": 2.432, "bond_order": 0.97, "charge": 0.26, "angle_from_the_leaving_atom": 94}, {"atoms": "Ge2–F5", "group": "F", "length_ang": 2.225, "bond_order": 0.23, "charge": -0.71, "hydrogen_bonds_accepted": 1, "angle_from_the_leaving_atom": 172}, {"atoms": "Ge2–H12", "group": "H", "length_ang": 1.539, "bond_order": 0.93, "charge": -0.1, "angle_from_the_leaving_atom": 94}], "other_changing_bonds": [{"atoms": "O4–H19", "length_ang": 1.53, "bond_order": 0.2}, {"atoms": "O6–H19", "length_ang": 1.034, "bond_order": 0.64}, {"atoms": "O6–H20", "length_ang": 1.279, "bond_order": 0.36}, {"atoms": "O7–H20", "length_ang": 1.153, "bond_order": 0.48}, {"atoms": "O7–H23", "length_ang": 1.031, "bond_order": 0.65}, {"atoms": "O8–H23", "length_ang": 1.545, "bond_order": 0.19}]}, "the products' complex"], "barrier_at_25_C_kJ_per_mol": {"ωB97M-V": 67.6, "PBE0-D3(BJ)": 67.8, "r²SCAN-D4": 57.3, "LC-ωPBE-D3(BJ)": 66.3, "ωB97M-V in C-PCM": 73.9}}, "net_reaction": {"about": "That bond's reaction with the neutral reagent, between separate molecules in the continuum with no explicit water, each at 1 mol/L but for water, which is pure. Against eight measured equilibria, ωB97M-V's net reactions are 28 kJ/mol (109%) too favourable for the four in which HF replaces a borate's OH, and 6 (47%) off on average for the rest. Against the NBS tables (Wagman et al., J. Phys. Chem. Ref. Data 11, Suppl. 2, 1982), ωB97M-V in SMD hydrates a lone HF 14 kJ/mol (43%) too weakly, and a water 4 kJ/mol (16%) too strongly, which by itself makes the side with HF too high.", "smiles": "F + [OH][GeH]([GeH3])[GeH3] >> O + [F][GeH]([GeH3])[GeH3]", "free_energy_at_25_C_kJ_per_mol": {"ωB97M-V": -33.6, "PBE0-D3(BJ)": -30.3, "r²SCAN-D4": -32.9, "LC-ωPBE-D3(BJ)": -32.4, "CCSD(T)": -28.6, "ωB97M-V in C-PCM": -29.6}, "energy_without_thermal_terms_by_ωB97M-V_kJ_per_mol": -41.3}, "other_saddles_or_held_points": {"about": "These are the structures' own B3LYP-D4 energies, with no thermal terms, above the reactants' complex. None is on the paths above.", "list": [{"between": ["an adduct", "a side reaction's product"], "is_a_saddle": true, "energy_kJ_per_mol": 35.6, "changing_bonds_ang": ["Ge–O 2.61", "F–H 1.33", "O–H 1.07", "O–H 1.23", "O–H 1.20"]}, {"between": ["the reactants' complex", "an adduct"], "is_a_saddle": true, "energy_kJ_per_mol": 35.7, "changing_bonds_ang": ["Ge–O 2.61", "O–H 1.20", "F–H 1.33", "O–H 1.07", "O–H 1.23"]}, {"between": ["the reactants' complex", "a side reaction's product"], "is_a_saddle": false, "energy_kJ_per_mol": 48.0, "changing_bonds_ang": ["Ge–O 3.46"]}, {"between": ["intermediate 1", "a side reaction's product"], "is_a_saddle": true, "energy_kJ_per_mol": 56.8, "changing_bonds_ang": ["Ge–O 2.02", "Ge–F 2.77"]}]}, "starts_in_the_search": 9486, "series": ["Ge–OH, with H or GeH₃ on the centre, in which what changes is the number of GeH₃ groups on the centre", "GeH(GeH₃)₂–OH with each etchant"], "structures_ang": {"the separate cluster": ["O 2.057 -0.289 0.924", "Ge 0.764 0.193 -0.300", "Ge -0.419 -1.825 -1.007", "Ge -0.672 1.883 0.724", "H 1.656 -0.690 1.712", "H 1.636 0.779 -1.431", "H -1.472 -1.474 -2.078", "H 0.562 -2.861 -1.594", "H -1.140 -2.458 0.201", "H -1.389 1.284 1.951", "H 0.155 3.101 1.184", "H -1.737 2.357 -0.285"], "the reactants' complex": ["Ge -0.572 2.376 0.296", "Ge 1.423 1.054 -0.198", "Ge 1.494 0.142 -2.461", "O 1.479 -0.407 0.968", "F 0.267 -0.314 3.001", "O -2.255 -0.521 1.995", "O -1.794 -1.309 -0.597", "O 0.561 -2.609 -0.231", "H -0.369 3.787 -0.292", "H -1.810 1.741 -0.361", "H -0.804 2.495 1.814", "H 2.715 1.806 0.189", "H 0.099 -0.377 -2.856", "H 1.905 1.263 -3.436", "H 2.512 -1.011 -2.552", "H 1.195 -1.253 0.513", "H -1.371 -0.415 2.414", "H -1.980 -0.993 0.323", "H -2.637 0.370 1.999", "H 0.986 -2.764 -1.088", "H -1.545 -0.508 -1.085", "H -0.323 -2.208 -0.444", "H 0.823 -0.342 2.089"], "saddle 1": ["Ge -1.301 1.578 0.112", "Ge 0.059 -0.109 -1.002", "Ge -0.292 -0.407 -3.391", "O 1.781 0.837 -0.960", "F -1.772 -1.357 -0.705", "O 0.414 -0.268 2.763", "O 2.291 0.664 1.539", "O -1.276 -1.909 1.738", "H -1.922 1.073 1.430", "H -2.461 1.997 -0.820", "H -0.472 2.845 0.430", "H 0.696 -1.281 -0.241", "H -0.160 -1.893 -3.790", "H -1.709 0.064 -3.783", "H 0.729 0.404 -4.221", "H 1.706 1.753 -1.268", "H -0.941 -2.818 1.767", "H -0.133 0.484 3.048", "H 1.287 0.145 2.132", "H 2.134 0.771 0.523", "H 3.062 0.084 1.643", "H -0.220 -0.924 2.284", "H -1.500 -1.732 0.769"], "intermediate 1": ["Ge 0.858 0.028 1.774", "Ge -0.572 -0.985 0.079", "Ge -0.645 -3.414 -0.093", "O 1.558 -1.214 -1.239", "F -2.251 -0.640 0.905", "O 1.823 1.424 -1.809", "O -0.233 2.903 -0.719", "O -2.199 2.078 1.055", "H 1.456 1.361 1.289", "H 2.011 -0.942 2.102", "H 0.037 0.279 3.054", "H -0.878 -0.188 -1.198", "H -0.869 -3.845 -1.555", "H -1.790 -3.970 0.777", "H 0.691 -4.001 0.401", "H 2.317 -1.488 -0.702", "H -1.923 2.307 1.955", "H 1.780 1.596 -2.762", "H 1.726 -0.262 -1.470", "H 1.056 1.916 -1.424", "H -0.729 3.392 -1.392", "H -2.303 1.101 1.067", "H -0.920 2.564 -0.094"], "held point 1": ["Ge -0.470 -0.454 1.746", "Ge -0.170 -1.112 -0.588", "Ge -1.802 -2.686 -1.492", "O -2.579 1.351 -0.886", "F 1.408 -2.077 -0.537", "O -0.425 2.783 0.120", "O 2.146 2.049 -0.507", "O 3.251 -0.287 0.486", "H 0.601 0.558 2.186", "H -1.871 0.159 1.925", "H -0.360 -1.724 2.612", "H 0.236 0.014 -1.557", "H -3.190 -2.019 -1.478", "H -1.432 -3.078 -2.934", "H -1.829 -3.945 -0.606", "H -1.792 1.822 -0.523", "H -2.846 0.750 -0.175", "H -0.491 2.772 1.086", "H 0.496 2.480 -0.074", "H 2.531 1.221 -0.127", "H 2.772 2.749 -0.269", "H 2.686 -1.010 0.144", "H 3.130 -0.319 1.448"], "the products' complex": ["Ge 2.929 -0.307 -0.962", "Ge 1.190 1.319 -1.500", "Ge -1.070 0.497 -1.914", "O 0.446 0.824 1.022", "F 1.698 1.827 -3.216", "O 0.360 -1.847 1.421", "O -2.235 1.052 1.617", "O -2.371 -1.702 1.656", "H 3.565 0.000 0.408", "H 2.319 -1.722 -0.920", "H 4.025 -0.273 -2.047", "H 1.309 2.695 -0.818", "H -2.127 1.515 -1.442", "H -1.248 0.265 -3.429", "H -1.290 -0.835 -1.177", "H 0.503 -0.153 1.197", "H 1.087 1.236 1.620", "H -0.625 -1.911 1.490", "H 0.590 -2.264 0.577", "H -1.270 1.084 1.408", "H -2.667 1.393 0.818", "H -2.704 -1.984 2.521", "H -2.417 -0.713 1.671"], "saddle 2": ["Ge 0.477 -2.997 1.627", "Ge 0.299 -0.871 0.460", "Ge -1.549 -0.563 -1.092", "O 1.634 -1.101 -0.977", "F -1.226 -0.316 1.982", "O 1.828 1.358 -1.663", "O 0.002 2.679 -0.754", "O -0.959 2.197 1.584", "H 0.911 -2.786 3.094", "H 1.505 -3.932 0.950", "H -0.890 -3.712 1.635", "H 1.035 0.324 1.092", "H -2.503 -1.773 -0.986", "H -1.054 -0.481 -2.554", "H -2.370 0.706 -0.791", "H 2.483 -1.398 -0.616", "H -1.116 1.220 1.776", "H 1.786 1.430 -2.630", "H 1.789 0.350 -1.438", "H 0.851 2.012 -1.158", "H -0.751 2.605 -1.365", "H -1.827 2.623 1.645", "H -0.357 2.427 0.180"]}, "run_times": ["search by a learned potential (OrbMol-v2) plus a model of solvation, 4 runs (11 to 23 atoms): 18 to 1,112 s each on 16 vCPUs (AMD EPYC).", "convergence of saddles, with the descents to their ends, by B3LYP-D4 in C-PCM water, in PySCF, 9 runs (23 atoms): 304 to 1,323 s each on 8 vCPUs (AMD EPYC, Intel Xeon).", "relaxation of the lowest candidates by B3LYP-D4 in C-PCM water, in PySCF, 3 runs (23 atoms): 430 to 540 s each on 8 vCPUs (AMD EPYC).", "vibrations by B3LYP-D4 in C-PCM water, in PySCF, 7 runs (12 to 23 atoms): 214 to 883 s each on 16 vCPUs (AMD EPYC, Intel Xeon).", "relaxation of the lowest candidates by B3LYP-D4 in C-PCM water, in PySCF, 5 runs (2 to 12 atoms): 12 to 118 s each on 4 vCPUs (AMD EPYC).", "vibrations by B3LYP-D4 in C-PCM water, in PySCF, 4 runs (2 to 11 atoms): 7 to 311 s each on 4 vCPUs (AMD EPYC).", "search by a learned potential (OrbMol-v2) plus a model of solvation, 2 runs (2 to 3 atoms): 10 to 11 s each on 4 vCPUs (AMD EPYC).", "def2-TZVPD single points in PySCF, in four functionals in SMD water, and in ωB97M-V also in C-PCM and a vacuum, 11 runs (2 to 23 atoms): 11 to 755 s each on 4 vCPUs (AMD EPYC, Intel Xeon)."]}